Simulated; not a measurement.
{"formula": "Co3Ni2Ir2", "space_group": "C2/m", "property": "plasma frequency and Fermi velocity", "method": {"name": "r²SCAN", "program": "The DFT code and BoltzTraP2 26.3.1", "known_error": "In our tests on 28 metals, its plasma frequencies missed the measured ones by 13% in the median and were mostly too high, most of all in the magnets Fe and FeSn, at 1.7 and 2.6 times the measured."}, "notes": ["BoltzTraP2 interpolated the bands from 14573 irreducible k-points. The sums over the Fermi surface are at 300 K, without spin–orbit coupling. The plasma frequency is Drude's, unscreened. All electrons are taken to have one mean free path λ, which isn't calculated. Correlations that make electrons heavier are left out.", "These are the figures of the magnetic order that is given, and can change much with that order.", "The remaining notes are on the crystal's structure and ground state.", "r²SCAN puts the magnetic metals Cr, Fe and Co too low in energy beside many of their compounds, so one that has been made can seem unstable, most of all where that element is among its competing phases.", "The magnetic orders were compared without spin–orbit coupling, which is strong on Ir, and can change which is lowest.", "r²SCAN can give a metal moments that are too large, or that the real one lacks, and can choose the wrong order."], "structure": {"cell": {"a": 8.008, "b": 3.645, "c": 5.83, "beta": 99.75}, "sites": [["Co", "2a", 0, 0, 0], ["Co", "4i", 0.2896, 0, 0.85], ["Ni", "4i", 0.1443, 0, 0.4322], ["Ir", "4i", 0.4231, 0, 0.278]], "relaxed_in": "r²SCAN", "starting_structure": "a calculated one from the Alexandria database"}, "values": {"plasma_frequency_eV": 4.39, "rms_fermi_velocity_1e5_m_per_s": 3.5, "resistivity_times_mean_free_path_1e-16_ohm_m2": 10.9, "lowest_plasma_frequency_eV": 4.06, "highest_plasma_frequency_eV": 4.56, "resistivity_times_mean_free_path_along_best_axis_1e-16_ohm_m2": 9.59, "resistivity_times_mean_free_path_along_worst_axis_1e-16_ohm_m2": 12.1, "spin_polarisation_of_current_percent": 34}, "ground_state": {"method": "r²SCAN", "program": "dft", "energy_above_hull_meV_per_atom": 37, "magnetic_order": "ferromagnetic"}, "notes_on_the_results": {"notes": ["The plasma frequency is 4.56 eV along b, 4.55 at 5° from a and 4.06 at 5° from the normal to the ab plane, with a root mean square of 4.39.", "The resistivity times λ is 9.59 × 10⁻¹⁶ Ω m² along b, 11.3 normal to the bc plane and 12.1 along c, with a harmonic mean of 10.9.", "The mean plasma frequency is 3.60 eV for the majority spin and 2.52 eV for the minority spin, which add in squares. In these sums the two spins have 0.14 and 0.58 states per eV and atom, with root-mean-square velocities of 6.42 and 2.24 × 10⁵ m/s. With one relaxation time, the current's spin polarisation is 34%, in favour of the majority spin."]}, "run_times": {"this_property": ["r²SCAN single point with band energies, 49 runs (7 atoms, 1,176 k-points, spin-polarised): from 14 s (bands at 262 k-points) to 1.9 min (bands at 533 k-points) on 16 vCPUs, summing to 36 min.", "BoltzTraP2, band interpolation and Boltzmann transport, 3 runs (7 atoms, 15 bands): from 11 s (262 irreducible k-points) to 26 s (1,822 irreducible k-points) on 4 vCPUs (AMD EPYC), summing to 52 s.", "BoltzTraP2, band interpolation and Boltzmann transport, 2 runs (7 atoms, 15 bands): 94 s (5,330 irreducible k-points) and 9.1 min (14,573 irreducible k-points) on 32 vCPUs (AMD EPYC).", "Together these used 15 vCPU-hours."]}}